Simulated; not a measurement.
{"formula": "C2H10Ga2Ge4N2O12", "space_group": "P-1", "property": "effective masses", "method": {"name": "r²SCAN+rVV10 without spin–orbit coupling or phonons, as the bare bands' conductivity masses, averaged over each edge's carriers at 300 K", "program": "The DFT code and BoltzTraP2 26.3.1", "known_error": "We have no test on bands as narrow as its holes', whose masses depend strongly on the functional, and whose real carriers often hop as small polarons, while in our tests the electrons' masses of 12 semiconductors were 8% off HSE06's."}, "notes": ["A carrier's mass is the harmonic mean over directions.", "The distance to the next band is the least at one k-point, among the states within 0.1 eV of the edge.", "Coordinates of k are in the reciprocal axes of the conventional cell.", "The remaining notes are on the crystal's structure and ground state.", "The gap in r²SCAN+rVV10 is typically 20 to 30% too narrow, by our tests."], "structure": {"cell": {"a": 7.129, "b": 7.523, "c": 7.448, "alpha": 114.32, "beta": 99.63, "gamma": 108.61}, "sites": [["N", "2i", 0.122, 0.034, 0.261], ["H", "2i", 0.0212, 0.0855, 0.332], ["H", "2i", 0.0686, 0.8733, 0.2157], ["H", "2i", 0.1674, 0.2352, 0.1291], ["H", "2i", 0.2188, 0.0057, 0.0057], ["H", "2i", 0.2758, 0.1198, 0.3693], ["Ga", "2i", 0.418, 0.1861, 0.7612], ["Ge", "2i", 0.2149, 0.5302, 0.8151], ["Ge", "2i", 0.2515, 0.6795, 0.469], ["C", "2i", 0.1127, 0.0632, 0.0759], ["O", "2i", 0.0532, 0.5237, 0.2184], ["O", "2i", 0.2124, 0.9031, 0.6218], ["O", "2i", 0.2574, 0.3288, 0.846], ["O", "2i", 0.2433, 0.5102, 0.577], ["O", "2i", 0.3742, 0.7823, 0.0332], ["O", "2i", 0.4939, 0.76, 0.4368]], "relaxed_in": "r²SCAN+rVV10", "starting_structure": "a calculated one from the Materials Project"}, "values": {"electron_mass_mₑ": 0.58, "electron_masses_by_direction_mₑ": {"at 7° from [111]": 0.52, "at 17° from [1−1−1]": 0.57, "at 14° from [11−1]": 0.66}, "electron_density_of_states_mass_mₑ": 0.57, "effective_density_of_conduction_states_at_300_K_per_cm3": 1.1e+19, "conduction_bottom_at": "Γ", "distance_to_the_next_conduction_band_eV": 2.52, "hole_mass_mₑ": 12, "hole_masses_by_direction_mₑ": {"at 8° from [111]": 7.4, "at 11° from b": 12, "at 4° from [10−1]": 40}, "hole_density_of_states_mass_mₑ": 12, "effective_density_of_valence_states_at_300_K_per_cm3": 1e+21, "valence_top_at": "zone-boundary point k = (0, 0, 0.5)", "distance_to_the_next_valence_band_eV": 0.0}, "ground_state": {"method": "r²SCAN+rVV10", "program": "dft", "energy_above_hull_meV_per_atom": 56, "magnetic_order": "none"}, "run_times": {"this_property": ["r²SCAN+rVV10 single point with band energies, 5 runs (32 atoms, 36 k-points): from 15 s (bands at 92 k-points) to 27 s (bands at 320 k-points) on 16 vCPUs (AMD EPYC), summing to 1.8 min.", "BoltzTraP2, band interpolation and Boltzmann transport (32 atoms, 10 bands, 586 irreducible k-points): 12 s on 4 vCPUs (AMD EPYC).", "Together these used 30 vCPU-minutes."]}}